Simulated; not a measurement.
{"formula": "BaSrMgTeO6", "space_group": "F-43m", "property": "piezoelectric response", "method": {"name": "r²SCAN, from the Berry phases and stresses of strained cells, the Born charges and the vibrations at Γ, at 0 K", "program": "dft", "known_error": "In our tests of r²SCAN on three crystals like wurtzite, d₃₃ was 2 to 20% from the measured one, and a soft crystal's coefficients, or those whose electrons' and atoms' parts largely cancel, can be much further off."}, "notes": ["The coefficients are the independent ones of one domain, in Voigt's notation, with x along a and y in the plane of a and b. e is for a held strain, and d for a free crystal. Both change sign in the inverted crystal.", "The values leave out spin–orbit coupling.", "The remaining notes are on the crystal's structure and ground state.", "The gap in r²SCAN is typically 20 to 30% too narrow, by our tests."], "structure": {"cell": {"a": 8.035}, "sites": [["Ba", "4a", 0, 0, 0], ["Sr", "4b", 0.5, 0.5, 0.5], ["Mg", "4c", 0.25, 0.25, 0.25], ["Te", "4d", 0.75, 0.75, 0.75], ["O", "24g", 0.5102, 0.25, 0.25]], "relaxed_in": "r²SCAN", "starting_structure": "a calculated one from the Materials Project"}, "values": {"largest_longitudinal_e_C_per_m2": 0.35, "largest_longitudinal_d_pC_per_N": 1.7, "largest_shear_d_pC_per_N": 3.0, "size_of_hydrostatic_d_pC_per_N": 0.0, "largest_longitudinal_g_mV_m_per_N": 11.3, "largest_thickness_coupling_k2_percent": 0.3, "largest_shear_thickness_coupling_k2_percent": 0.6, "largest_clamped_film_e31f_C_per_m2": 0.3, "largest_harvesting_figure_GPa": 0.6, "e_C_per_m2": {"e14": -0.3}, "d_pC_per_N": {"d14": -3.0}, "elastic_constants_GPa": {"C11": 221, "C12": 85.4, "C44": 101}}, "ground_state": {"method": "r²SCAN", "program": "dft", "energy_above_hull_meV_per_atom": 11, "magnetic_order": "none"}, "notes_on_the_results": {"notes": ["The longitudinal e is largest in size along [111], at −0.35 C/m². Of that, +0.01 comes from the electrons with the atoms held, and −0.36 from the atoms' shifts, to which the vibration at 152 cm⁻¹ (65% Ba, 19% Te and 14% O, by kinetic energy) gives −0.21.", "A plate's most nearly longitudinal thickness vibration has a coupling k² of up to 0.3%, with the plate's normal along [111]. Along it, the static permittivity with the cell held is 17.1, and the stiffness against stretching is 265 GPa. A shear thickness vibration's k² is up to 0.6%, with the normal along [110]. Its motion is along (x, y, z) = (0.00, 0.00, 1.00), with an e of 0.30 C/m² in size and a stiffness at zero field of 101 GPa. The static permittivity along that normal is 17.1.", "In a film that its substrate holds in the plane, the transverse coefficient e₃₁,f, which is the charge on its faces for a stretch in the plane, is up to 0.30 C/m² in size, with the film's normal along [001]. With that normal, e₃₁,f is −0.30 C/m² for a stretch along (x, y, z) = (0.71, 0.71, 0.00), against +0.30 for one across that. Of the −0.30, +0.01 comes from the electrons with the atoms held, and −0.31 from the atoms' shifts, to which the vibration at 152 cm⁻¹ (65% Ba, 19% Te and 14% O, by kinetic energy) gives −0.18. The harvesting figure e₃₁,f²/ε is up to 0.60 GPa, with the normal along [001], where the film's relative permittivity is 17.1.", "In size, the largest longitudinal d is 1.7 pC/N, along [111]. The largest voltage coefficient g of a plate with electrodes on its faces, which is d over the free crystal's permittivity, both along its normal, is 11.3 mV m/N, along [111]. The largest shear coefficient of any cut is 3.0 pC/N in size, with the field along [001], and the shear in the plane normal to the field. The crystal isn't polar, so an equal pressure on all sides gives no polarisation."]}, "run_times": {"this_property": ["r²SCAN DFPT Γ-point phonons, permittivity and Born charges with their ground state (10 atoms, 4×4×4 k-mesh, further k-points of its own for the field's response): 35 s on 4 vCPUs (AMD EPYC).", "r²SCAN single point with Berry-phase polarisation, 3 runs (10 atoms, 5×5×5 k-mesh): 7 to 11 s each on 4 vCPUs (AMD EPYC), summing to 27 s.", "Together these used 4.1 vCPU-minutes."]}}